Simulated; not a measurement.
{"formula": "K2BaMnV2O8", "space_group": "P-3m1", "property": "a calculation that gave no result", "of": {"calculation": "a core-hole calculation", "settings": {"element": "Ba", "functional": "hse06"}}, "method": {"name": "a core-hole calculation in HSE06, for the crystal as relaxed in r²SCAN+U (U = 1.7 eV on Mn and 1 eV on V)", "program": "dft"}, "notes": ["The remaining notes are on the crystal's structure and ground state.", "In our tests on oxides of divalent Mn or Ni, the gap in r²SCAN with a U was mostly too narrow, by up to 1.8 eV.", "r²SCAN+U can choose the wrong magnetic order, or give one to a crystal that really has none."], "caution": "The crystal's structure or ground state is in some doubt; see the notes after the results.", "structure": {"cell": {"a": 5.707, "c": 7.367}, "sites": [["K", "2d", "1/3", "2/3", 0.3442], ["Ba", "1a", 0, 0, 0], ["Mn", "1b", 0, 0, 0.5], ["V", "2d", "1/3", "2/3", 0.7695], ["O", "2d", "1/3", "2/3", 0.9968], ["O", "6i", 0.1697, 0.8303, 0.6877]], "relaxed_in": "r²SCAN+U (U = 1.7 eV on Mn and 1 eV on V)", "starting_structure": "a measured one from the Crystallography Open Database"}, "ground_state": {"method": "r²SCAN+U", "program": "dft", "energy_above_hull_meV_per_atom": 0, "magnetic_order": "ferromagnetic", "kind_of_order_is_decided_in_this_method": false}, "notes_on_the_results": {"notes": ["The electrons did not reach self-consistency.", "The remaining notes are on the crystal's structure and ground state.", "The magnetic order is undecided, since the lowest states are too close to rank with confidence.", "The gap depends on the order: in r²SCAN+U and on the same k-points, another state, with opposed spins and no net moment, has a gap that is 0.05 eV wider."]}, "run_times": {"this_calculation": ["HSE06 single point (14 atoms, 36 k-points, spin-polarised): 14 s on 16 vCPUs (AMD EPYC).", "PBEsol+U DFPT permittivity and Born charges with their ground state (14 atoms, 48 k-points, further k-points of its own for the field's response, spin-polarised): 16 s on 16 vCPUs (AMD EPYC).", "pydefect, image-charge correction: 2 s on 4 vCPUs (AMD EPYC).", "HSE06 ΔSCF core-level binding energy from a ground state and a core-hole run, with its SCF unconverged (56 atoms, 9 k-points, spin-polarised): 14 min on 32 vCPUs (Intel Xeon).", "Together these used 7.7 vCPU-hours."]}}